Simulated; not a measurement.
{"formula": "LiInAl2Cl8", "space_group": "P-3m1", "property": "spin–orbit splittings at the band edges", "method": {"name": "r²SCAN with spin–orbit coupling", "program": "dft", "known_error": "In our tests on 11 semiconductors with no atom heavier than tellurium, r²SCAN's split-off energies were typically 5% under the measured ones (in Carrier and Wei, arXiv:cond-mat/0403409), while its gaps are usually too narrow, and its spin splittings have had only one test against measurement (Sakano et al., arXiv:1205.3005)."}, "notes": ["The bands, and so the gap, were made self-consistent with spin–orbit coupling, with no atom moved.", "The crystal has an inversion, which with time reversal keeps every level twofold, so no band's spins are split.", "Coordinates of k are in the reciprocal axes of the conventional cell.", "The remaining notes are on the crystal's structure and ground state.", "The gap of a halide in r²SCAN+rVV10 is typically 25 to 35% too narrow, by our tests."], "structure": {"cell": {"a": 6.925, "c": 8.319}, "sites": [["Li", "1a", 0, 0, 0], ["In", "1b", 0, 0, 0.5], ["Al", "2d", "1/3", "2/3", 0.2831], ["Cl", "2d", "1/3", "2/3", 0.5384], ["Cl", "6i", 0.1655, 0.8345, 0.1931]], "relaxed_in": "r²SCAN+rVV10", "starting_structure": "a calculated one from the Alexandria database"}, "values": {"r²SCAN_gap_without_the_coupling_eV": 4.76, "r²SCAN_gap_with_the_coupling_eV": 4.7, "valence_top_at": "H", "conduction_bottom_at": "near k = (0.42, 0, 0.38)", "valence_spin_splitting_meV": 0, "valence_spin_splitting_coefficient_α_eV_Å": 0, "conduction_spin_splitting_meV": 0, "conduction_spin_splitting_coefficient_α_eV_Å": 0}, "ground_state": {"method": "r²SCAN+rVV10", "program": "dft", "energy_above_hull_meV_per_atom": 49, "magnetic_order": "none"}, "notes_on_the_results": {"notes": ["Without the coupling, neither edge is a threefold level that lies clear of the other bands, so no split-off energy is given."]}, "run_times": {"this_property": ["r²SCAN single point, 2 runs (12 atoms): 8 s (144 k-points) and 13 s (36 k-points) on 4 vCPUs.", "r²SCAN single point with band energies, 2 runs (12 atoms, 36 k-points): 10 s (bands at 9 k-points) and 30 s (bands at 25 k-points) on 4 vCPUs (Intel Xeon).", "r²SCAN+SOC single point with band energies (12 atoms, 36 k-points, with a search for the band edges over many further k-points): 13 s on 16 vCPUs (Intel Xeon).", "Together these used 7.5 vCPU-minutes."]}}